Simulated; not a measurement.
{"material": "amorphous P₀.₆Ga₀.₄O₂.₁ on 4H-SiC", "family": "amorphous insulators on GaN and silicon carbide", "design": {"channel": "4H-SiC", "host": "P", "guest": "Ga", "share": 0.4, "nitrogen": 0}, "what": "one cell of amorphous P₀.₆Ga₀.₄O₂.₁", "formula": "Ga15O80P23", "method": "Quenched from the melt with the learned potential PET-MAD, which also gave the vibrations, and relaxed with its cell in r²SCAN (our DFT code). The gap with vibrations is from one snapshot, so its difference from the gap at rest is noisy. A gap is at Γ. It passes over one filled level for every 20 anions, and up to as many empty ones that are spread over fewer than ten atoms. The optical permittivity is from r²SCAN in VASP.", "check_against_measurements": {"summary": "Barriers for holes were compared with 18 photoemission values from three groups, mostly of simple oxides on GaN. A change of insulator within one group's values was 0.63 eV off, against 1.03 eV for predicting no change, but among the metal oxides alone it was hardly better than predicting no change. Barriers for electrons failed the same check (1.6 eV off, no better than no change), and oxynitrides, the interface's own dipole and the other properties are unchecked.", "properties": {"barrier for holes": {"bar": "missed, with an error in a change of 0.63 eV, where 0.5 was allowed and predicting no change gives 1.03", "least_change_taken_as_resolved": "0.65 eV"}}, "failed": {"barrier for electrons": "an error in a change of 1.63 eV, against a bar of 0.50 and 1.60 for predicting no change"}}, "known_limit": "Against 12 measured cases on GaN and SiC, ten of this method's conduction edges were within about 0.8 eV, as often high as low. MgO's was about 3 eV too low, and that of an oxide of Al and Ti 1.5 eV too high. So a change in the barrier for electrons between insulators was no better than predicting none.", "caveats": ["By our own rule, a cell is partly crystallised if its cations' strongest Bragg peak is over half a perfect crystal's. Glassy ones have 0.15 to 0.4 of it, and some lie between.", "The hybrid's gaps of these glasses can miss those of real films by about 2 eV either way. Silica's is 9.9 eV against a measured 8.9 (Afanas'ev and Stesmans, 2000), and MgO's barriers on GaN are 2.3 eV for holes and 0.1 for electrons, against a measured 1.2 and 2.8 (Supardan and colleagues, 2019)."], "quench_ps": 14.7, "partly_crystallised": false, "density_g_cm3": 2.844, "optical_permittivity_zz": 2.278, "gap_ev": {"r2scan": 4.343, "hse06": 5.561, "dielectric_dependent_pbe0": 8.362, "dielectric_dependent_pbe0_with_vibrations": 7.745}, "cations": {"Ga": {"anions_around": 4.533, "median_bond_angstrom": 1.872}, "P": {"anions_around": 4.0, "median_bond_angstrom": 1.535}}, "largest_force_left_ev_angstrom": 0.02, "structure_from_learned_potential": {"lattice_angstrom": [[12.149, 0.0, 0.0], [0.0, 12.149, 0.0], [0.0, 0.0, 12.149]], "sites_fractional": [["O", 0.7865, 0.6356, 0.4925], ["O", 0.4017, 0.3844, 0.258], ["O", 0.1436, 0.5226, 0.1412], ["O", 0.7883, 0.4043, 0.4131], ["P", 0.3938, 0.348, 0.5175], ["P", 0.0931, 0.2441, 0.3384], ["Ga", 0.7835, 0.362, 0.5621], ["P", 0.7813, 0.5315, 0.1522], ["O", 0.5982, 0.6512, 0.435], ["O", 0.4894, 0.3223, 0.4344], ["O", 0.4693, 0.206, 0.9874], ["P", 0.1482, 0.1797, 0.811], ["O", 0.9316, 0.8664, 0.413], ["O", 0.8967, 0.7473, 0.8152], ["Ga", 0.8848, 0.3778, 0.2985], ["P", 0.953, 0.2794, 0.9412], ["Ga", 0.5889, 0.7226, 0.7238], ["O", 0.2592, 0.7883, 0.5546], ["O", 0.8108, 0.0344, 0.9298], ["Ga", 0.3475, 0.2792, 0.9383], ["O", 0.1636, 0.9502, 0.0704], ["Ga", 0.1469, 0.4271, 0.0263], ["O", 0.248, 0.1807, 0.8903], ["P", 0.5299, 0.4351, 0.8714], ["O", 0.535, 0.7615, 0.9991], ["O", 0.4163, 0.3856, 0.8527], ["P", 0.0467, 0.931, 0.1163], ["O", 0.6297, 0.1623, 0.863], ["O", 0.5775, 0.4676, 0.3171], ["O", 0.3479, 0.2375, 0.5523], ["O", 0.6429, 0.4554, 0.561], ["O", 0.8733, 0.3252, 0.8649], ["O", 0.1794, 0.4544, 0.8758], ["Ga", 0.6977, 0.533, 0.3937], ["O", 0.2624, 0.8883, 0.3666], ["O", 0.3156, 0.4301, 0.4716], ["O", 0.12, 0.1235, 0.3592], ["O", 0.0421, 0.199, 0.8866], ["O", 0.7807, 0.9747, 0.3229], ["P", 0.4357, 0.0761, 0.2421], ["P", 0.7857, 0.7655, 0.8566], ["P", 0.6629, 0.1184, 0.6001], ["O", 0.4526, 0.4016, 0.6204], ["O", 0.7913, 0.0625, 0.1372], ["O", 0.1375, 0.0851, 0.7397], ["O", 0.2192, 0.4703, 0.6656], ["O", 0.3678, 0.1593, 0.1783], ["O", 0.3066, 0.7828, 0.194], ["P", 0.5153, 0.3627, 0.3082], ["O", 0.7021, 0.0517, 0.6959], ["P", 0.5551, 0.4786, 0.6442], ["P", 0.5913, 0.2248, 0.962], ["O", 0.8315, 0.7964, 0.2408], ["O", 0.3225, 0.9851, 0.5455], ["O", 0.7028, 0.2367, 0.5953], ["O", 0.0052, 0.8191, 0.0795], ["O", 0.7645, 0.7544, 0.9829], ["O", 0.1779, 0.5409, 0.3465], ["P", 0.4917, 0.8483, 0.9182], ["Ga", 0.3019, 0.2947, 0.1932], ["O", 0.0264, 0.4433, 0.74], ["P", 0.8266, 0.8541, 0.3502], ["O", 0.5294, 0.5484, 0.9169], ["P", 0.9622, 0.4378, 0.6246], ["O", 0.1616, 0.2854, 0.2378], ["O", 0.9954, 0.4782, 0.2841], ["O", 0.7207, 0.8641, 0.8066], ["O", 0.428, 0.0944, 0.3646], ["O", 0.6025, 0.3557, 0.9407], ["P", 0.2412, 0.8951, 0.5038], ["O", 0.4847, 0.8004, 0.8001], ["O", 0.8823, 0.5903, 0.1011], ["O", 0.1235, 0.3141, 0.4378], ["P", 0.6896, 0.7142, 0.4929], ["Ga", 0.6705, 0.1535, 0.1983], ["O", 0.7626, 0.5851, 0.2645], ["O", 0.8471, 0.483, 0.6447], ["Ga", 0.6827, 0.0093, 0.8443], ["O", 0.5387, 0.1105, 0.585], ["O", 0.9378, 0.3193, 0.5863], ["O", 0.3723, 0.9634, 0.2105], ["O", 0.034, 0.5016, 0.5425], ["O", 0.0525, 0.672, 0.2486], ["P", 0.3582, 0.8477, 0.2917], ["Ga", 0.935, 0.7156, 0.1637], ["P", 0.8598, 0.075, 0.0355], ["Ga", 0.6426, 0.6537, 0.9775], ["Ga", 0.0354, 0.995, 0.3915], ["Ga", 0.163, 0.4576, 0.4748], ["O", 0.7542, 0.1734, 0.3281], ["O", 0.5728, 0.2676, 0.2562], ["O", 0.0366, 0.9532, 0.2377], ["O", 0.5521, 0.0556, 0.2026], ["Ga", 0.4059, 0.1001, 0.5146], ["O", 0.9767, 0.0191, 0.05], ["O", 0.0169, 0.3551, 0.0196], ["P", 0.1539, 0.4225, 0.7564], ["O", 0.1628, 0.2925, 0.7439], ["O", 0.8962, 0.1986, 0.0289], ["O", 0.1249, 0.9432, 0.4994], ["O", 0.7248, 0.8182, 0.4193], ["O", 0.4613, 0.8181, 0.3426], ["Ga", 0.2957, 0.8827, 0.0805], ["O", 0.6543, 0.7724, 0.5988], ["O", 0.9711, 0.255, 0.3041], ["O", 0.5185, 0.5947, 0.6632], ["O", 0.8045, 0.4071, 0.1706], ["P", 0.0917, 0.5522, 0.2551], ["O", 0.912, 0.0848, 0.4391], ["O", 0.6822, 0.5447, 0.0751], ["P", 0.7963, 0.0788, 0.3977], ["O", 0.6645, 0.2129, 0.0604], ["O", 0.5949, 0.4286, 0.7575], ["O", 0.2773, 0.3488, 0.0532], ["O", 0.7129, 0.0569, 0.4937], ["O", 0.3713, 0.8764, 0.9553], ["O", 0.555, 0.9575, 0.919], ["O", 0.693, 0.6666, 0.822]]}, "structure_after_r2scan": {"lattice_angstrom": [[12.07, 0.076, 0.103], [0.076, 12.322, -0.357], [0.103, -0.357, 11.94]], "sites_fractional": [["O", 0.782, 0.636, 0.4941], ["O", 0.3983, 0.3817, 0.2526], ["O", 0.1507, 0.5175, 0.1554], ["O", 0.7822, 0.4037, 0.4069], ["P", 0.3883, 0.3514, 0.5174], ["P", 0.0878, 0.245, 0.3435], ["Ga", 0.7723, 0.3627, 0.5559], ["P", 0.7898, 0.5333, 0.1479], ["O", 0.5965, 0.6545, 0.4272], ["O", 0.4857, 0.326, 0.4308], ["O", 0.4776, 0.2238, 0.9957], ["P", 0.1592, 0.1752, 0.8075], ["O", 0.9297, 0.8734, 0.4101], ["O", 0.9056, 0.7368, 0.8026], ["Ga", 0.8832, 0.3776, 0.2905], ["P", 0.9762, 0.2555, 0.9598], ["Ga", 0.5919, 0.7234, 0.7211], ["O", 0.2498, 0.8034, 0.5566], ["O", 0.8203, 0.0494, 0.9124], ["Ga", 0.3562, 0.2834, 0.9315], ["O", 0.1638, 0.953, 0.0716], ["Ga", 0.1428, 0.42, 0.0363], ["O", 0.2821, 0.191, 0.8394], ["P", 0.5383, 0.4427, 0.8769], ["O", 0.5459, 0.776, 0.0002], ["O", 0.4221, 0.3982, 0.8643], ["P", 0.0476, 0.9225, 0.1141], ["O", 0.6291, 0.1656, 0.8554], ["O", 0.5754, 0.4641, 0.3114], ["O", 0.3439, 0.2436, 0.5504], ["O", 0.6338, 0.4548, 0.5536], ["O", 0.9043, 0.2743, 0.8666], ["O", 0.1669, 0.4405, 0.8803], ["Ga", 0.6944, 0.5319, 0.3894], ["O", 0.2572, 0.8927, 0.3663], ["O", 0.3094, 0.4309, 0.4741], ["O", 0.1132, 0.1264, 0.3625], ["O", 0.0934, 0.1963, 0.9257], ["O", 0.7748, 0.9699, 0.3163], ["P", 0.4369, 0.0733, 0.2411], ["P", 0.796, 0.7654, 0.8485], ["P", 0.6564, 0.1231, 0.6002], ["O", 0.4459, 0.4069, 0.6242], ["O", 0.785, 0.0517, 0.1236], ["O", 0.1323, 0.0757, 0.7448], ["O", 0.1994, 0.4498, 0.6663], ["O", 0.363, 0.1514, 0.1822], ["O", 0.306, 0.7841, 0.1887], ["P", 0.5118, 0.3615, 0.3031], ["O", 0.705, 0.0516, 0.6849], ["P", 0.5501, 0.4809, 0.6453], ["P", 0.5996, 0.2338, 0.9594], ["O", 0.8363, 0.7928, 0.2339], ["O", 0.3149, 0.9967, 0.5478], ["O", 0.6972, 0.2391, 0.5992], ["O", 0.0329, 0.8015, 0.0889], ["O", 0.7776, 0.7594, 0.9782], ["O", 0.1706, 0.5392, 0.3676], ["P", 0.5024, 0.8596, 0.9207], ["Ga", 0.2991, 0.2874, 0.1918], ["O", 0.0068, 0.4446, 0.7498], ["P", 0.8262, 0.855, 0.3458], ["O", 0.5407, 0.5564, 0.9239], ["P", 0.944, 0.443, 0.6313], ["O", 0.1595, 0.2815, 0.2431], ["O", 0.9928, 0.4768, 0.289], ["O", 0.7364, 0.8659, 0.8029], ["O", 0.4381, 0.0934, 0.3667], ["O", 0.6139, 0.3619, 0.9376], ["P", 0.2331, 0.9067, 0.5066], ["O", 0.4912, 0.8078, 0.8007], ["O", 0.8958, 0.5847, 0.0991], ["O", 0.1158, 0.3163, 0.4471], ["P", 0.6874, 0.7167, 0.4883], ["Ga", 0.6681, 0.1504, 0.186], ["O", 0.7684, 0.5857, 0.2655], ["O", 0.8267, 0.4851, 0.6541], ["Ga", 0.6908, 0.0119, 0.8343], ["O", 0.5303, 0.1182, 0.5992], ["O", 0.9247, 0.3257, 0.584], ["O", 0.3739, 0.9609, 0.2121], ["O", 0.0172, 0.5074, 0.5545], ["O", 0.0525, 0.6678, 0.2674], ["P", 0.3558, 0.8488, 0.291], ["Ga", 0.949, 0.7082, 0.1678], ["P", 0.8649, 0.0623, 0.0281], ["Ga", 0.6535, 0.6646, 0.9778], ["Ga", 0.0281, 0.0025, 0.3933], ["Ga", 0.1541, 0.4573, 0.4948], ["O", 0.7505, 0.1688, 0.3178], ["O", 0.5694, 0.2639, 0.2492], ["O", 0.0227, 0.9641, 0.2326], ["O", 0.5515, 0.0535, 0.1899], ["Ga", 0.4032, 0.1046, 0.5182], ["O", 0.9643, 0.9782, 0.0326], ["O", 0.0114, 0.3505, 0.0397], ["P", 0.1316, 0.4094, 0.7606], ["O", 0.128, 0.2814, 0.7427], ["O", 0.9264, 0.1743, 0.0476], ["O", 0.1166, 0.9561, 0.5024], ["O", 0.7268, 0.8159, 0.4164], ["O", 0.4583, 0.8192, 0.3428], ["Ga", 0.2966, 0.8847, 0.0808], ["O", 0.6471, 0.7793, 0.5959], ["O", 0.9664, 0.2556, 0.3065], ["O", 0.5151, 0.5969, 0.6681], ["O", 0.8069, 0.4097, 0.1605], ["P", 0.0914, 0.549, 0.2711], ["O", 0.8985, 0.088, 0.4398], ["O", 0.694, 0.5552, 0.0697], ["P", 0.786, 0.0787, 0.39], ["O", 0.6775, 0.2202, 0.0546], ["O", 0.596, 0.4332, 0.7552], ["O", 0.2697, 0.3341, 0.0509], ["O", 0.6936, 0.0645, 0.4815], ["O", 0.3822, 0.8926, 0.9603], ["O", 0.5679, 0.9652, 0.9198], ["O", 0.6976, 0.672, 0.816]]}, "run_times": ["r²SCAN and HSE06 on the channel's crystal in our DFT code (8 atoms): 8 s on 16 vCPUs (Intel Xeon).", "melt, quench and vibrations of the glass with PET-MAD, 6 runs (118 atoms): 2,053 to 2,282 s each on 4 vCPUs (AMD EPYC).", "r²SCAN relaxation of the glass in our DFT code, 6 runs (118 atoms): 238 to 796 s each on 16 vCPUs (AMD EPYC, Intel Xeon).", "levels of the glass in our DFT code, once with HSE06 and twice with dielectric-dependent PBE0, 6 runs (118 atoms): 282 to 841 s each on 16 vCPUs (AMD EPYC, Intel Xeon).", "melt and quench of the insulator on the channel with PET-MAD, 10 runs (285 atoms): 935 to 1,961 s each on 16 vCPUs (AMD EPYC).", "r²SCAN relaxation of the stack in our DFT code, 10 runs (381 atoms): 214 to 496 s each on 16 vCPUs (AMD EPYC, Intel Xeon)."]}